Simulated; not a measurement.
{"reaction": "[Ti(NH2)4]2 → 2 Ti(NH2)4", "what": "Splitting the dimer of tetraamidotitanium, in the gas", "ligands": {"NH2": "amido"}, "about": "Each species is calculated as one uncharged molecule in vacuum, in its lowest form found, whatever its form in a real solid, liquid or vapour. Molecules are chosen to fill series, and some have never been made.", "series": ["Splitting the dimer of M(NH2)4, in the gas", "Splitting the dimer of TiZ4, in the gas"], "method": {"program": "The DFT code, in Gaussian basis sets, with all electrons and scalar relativity (X2C).", "structures": "Shapes, conformers and spins were searched with the learned potential OrbMol-v2. The lowest few of each spin were then relaxed in PBE0-D3(BJ), which also gave the harmonic vibrations. That used x2c-TZVPPall on C and H, and the energies' basis on other atoms.", "energies": "Single points on those structures, each with a search for lower electronic states, in x2c-TZVPPall (quadruple zeta from K on) with added diffuse functions, and with no counterpoise correction. Open shells are unrestricted, and so is a singlet where that lowers it. Each species has the spin that is lowest in ωB97M-V, which is the main method. ωB97M(2) is a double hybrid.", "CCSD(T)": "On restricted Hartree–Fock orbitals, in x2c-TZVPPall, plus MP2's change on going to x2c-QZVPPall with added diffuse functions. Hf to Hg instead have cc-pwCVTZ-PP and cc-pwCVQZ-PP, with core potentials. The valence is correlated, with any shells just under it, and the rest is frozen. It isn't extrapolated to a complete basis.", "thermal_terms": "An ideal gas at 1 bar, of rigid rotors with PBE0-D3(BJ)'s unscaled harmonic vibrations. The entropy of modes under about 100 cm⁻¹ is damped by Grimme's formula. Only one conformer counts, so entropies and free energies of floppy molecules are rough. All the methods share these terms, and the spin–orbit shift.", "charges_and_bond_orders": "Intrinsic charges and spin populations come from the DFT code's own form of intrinsic atomic orbitals, and bond orders are Wiberg–Mayer indices in similar orbitals.", "spin_orbit_coupling": "Only degenerate radicals' first-order lowering is counted, from their PBE0 orbitals, or for a free atom from the DFT code's built-in PBE atom."}, "check_against_measurements": "This reaction counts as unchecked, as the check had too few cases like it. On 20 measured enthalpies of splitting dimers (halides of Li, Na, K, Al, Ga, In, Sn and Fe, and Al2Me6), ωB97M-V is off by a mean of 5 kJ/mol (3.1%), and passes the marks that were set beforehand.", "check_of_the_search": "Of 139 random reactions that were searched again, with 2.5 times the effort and other random starts, 0 of 263 species and 2 of 32 saddles came out over 4 kJ/mol lower. The largest fall in a barrier was 41 kJ/mol (13%). The reaction enthalpies moved by a mean of 0.1 kJ/mol (0.04%). That leaves out 1 whose repeat hadn't ended.", "doubts": ["Some of these results are doubtful; see the notes after them."], "products_less_reactants": {"enthalpy_at_298_K_kJ_per_mol": {"ωB97M-V": 98.6, "PBE0-D3(BJ)": 98.4, "r²SCAN-D4": 97.2, "ωB97M(2)": 118.5, "CCSD(T)": 128.3}, "agreement": "The 5 values agree on its sign. They span 31 kJ/mol, or 32% of ωB97M-V's.", "its_parts_kJ_per_mol": {"ωB97M-V electronic energy": 113.2, "spin–orbit shift": 0.0, "PBE0-D3(BJ) zero-point energy": -22.4, "heating to 298 K": 7.8}, "PBE0-D3(BJ)_entropy_at_298_K_J_per_mol_K": 229, "ωB97M-V_Gibbs_energy_at_1_bar_kJ_per_mol": {"298 K": 30, "500 K": -17, "700 K": -64}, "D3(BJ)_dispersion's_part_of_PBE0's_value_kJ_per_mol": 31.2}, "ceilings_on_the_rate": {"method": "A rough ceiling, as no path was searched: the equilibrium constant, times the rate at which the two products would rejoin if every collision of hard spheres 5 Å across did so, and at most kT/h. A barrier to rejoining, a change of spin or the need to line up makes the real rate lower, perhaps by powers of ten. It's the forward rate alone, in the high-pressure limit, so a small molecule at a reactor's pressure can be far slower, and a surface far faster. The rates aren't checked against measurements, and an error of 10 kJ/mol changes one 8-fold at 300 °C. The methods share their entropies, whose error can be tenfold too, and isn't in the spread.", "200 °C": {"log10_of_the_rate_per_s": {"ωB97M-V": 10.6, "PBE0-D3(BJ)": 10.6, "r²SCAN-D4": 10.7, "ωB97M(2)": 8.4, "CCSD(T)": 7.3}, "spread_across_methods_in_powers_of_ten": 3.4, "in_ωB97M-V": {"set_by": "the products' parting", "ΔH_kJ_per_mol": 99, "log10_of_the_prefactor_of_exp(−ΔH/RT)_per_s": 21.5}}, "300 °C": {"log10_of_the_rate_per_s": {"ωB97M-V": 12.5, "PBE0-D3(BJ)": 12.5, "r²SCAN-D4": 12.6, "ωB97M(2)": 10.7, "CCSD(T)": 9.8}, "spread_across_methods_in_powers_of_ten": 2.8, "in_ωB97M-V": {"set_by": "the products' parting", "ΔH_kJ_per_mol": 99, "log10_of_the_prefactor_of_exp(−ΔH/RT)_per_s": 21.5}}, "400 °C": {"log10_of_the_rate_per_s": {"ωB97M-V": 13.1, "PBE0-D3(BJ)": 13.1, "r²SCAN-D4": 13.1, "ωB97M(2)": 12.3, "CCSD(T)": 11.5}, "spread_across_methods_in_powers_of_ten": 1.6, "at the cap that kT/h sets": ["ωB97M-V", "PBE0-D3(BJ)", "r²SCAN-D4"]}}, "species": [{"species": "[Ti(NH2)4]2", "name": "tetraamidotitanium dimer", "formula": "H16N8Ti2", "spin": "singlet", "starts_relaxed": {"by the learned potential": 88, "by DFT, until clearly higher": 6}, "in_PBE0-D3(BJ)": {"bonds_to_the_centre": [{"ligand": "NH2", "count": 4, "distances_Å": {"Ti–N": 1.917}, "bond_order": 1.02, "relaxed_force_constant_N_per_m": 277, "ligand's_intrinsic_charge_e": -0.36}, {"ligand": "NH2", "count": 1, "distances_Å": {"Ti–N": 1.904}, "bond_order": 1.0, "relaxed_force_constant_N_per_m": 311, "ligand's_intrinsic_charge_e": -0.37}, {"ligand": "NH2", "count": 1, "binds": "bridging", "distances_Å": {"Ti–N": [2.134, 2.177]}, "sum_of_those_bonds'_orders": 0.9, "ligand's_intrinsic_charge_e": -0.4}, {"ligand": "NH2", "count": 1, "binds": "bridging", "distances_Å": {"Ti–N": [2.015, 2.264]}, "sum_of_those_bonds'_orders": 1.02, "ligand's_intrinsic_charge_e": -0.34}, {"ligand": "NH2", "count": 1, "binds": "bridging", "distances_Å": {"Ti–N": [1.959, 2.39]}, "sum_of_those_bonds'_orders": 1.07, "ligand's_intrinsic_charge_e": -0.32}], "angles_degrees": {"N–Ti–N": [75, 78, 91, 92, 97, 100, 101, 125, 133, 167]}, "distance_between_the_centres_Å": 2.948, "bond_order_between_the_centres": 0.04, "centre's_charge_e": {"intrinsic": 1.46, "Bader": 2.24}, "dipole_moment_D": 1.16, "highest_filled_level_eV": -6.44, "orbital_gap_eV": 5.13, "zero_point_energy_kJ_per_mol": 541.8, "entropy_at_298_K_J_per_mol_K": 547, "strongest_harmonic_infrared_bands_[cm⁻¹,km/mol]": [[688, 191], [706, 570], [725, 259], [738, 196], [1521, 181]], "atoms_Å": "Ti 0.000 0.000 0.000; N -1.123 0.499 -4.076; H -1.880 0.196 -4.671; H -0.883 1.456 -4.288; N 0.506 1.498 1.062; H 0.763 2.405 0.706; H 0.664 1.455 2.058; N 0.488 1.061 -1.786; H 1.459 1.251 -2.002; H -0.027 1.912 -1.971; N -0.304 -1.293 1.382; H -0.817 -1.061 2.225; H -0.017 -2.258 1.441; Ti -0.241 -0.689 -2.856; N -1.360 -2.242 -2.949; H -1.131 -3.013 -3.559; H -2.195 -2.459 -2.429; N 1.050 -1.318 -1.105; H 2.001 -1.099 -1.370; H 1.006 -2.298 -0.862; N 1.234 -1.226 -3.949; H 1.303 -0.960 -4.920; H 1.986 -1.855 -3.710; N -1.666 -0.130 -1.022; H -2.368 -0.794 -0.727; H -2.120 0.640 -1.495"}}, {"species": "Ti(NH2)4", "name": "tetraamidotitanium", "formula": "H8N4Ti", "spin": "singlet", "starts_relaxed": {"by the learned potential": 32, "by DFT, until clearly higher": 1}, "in_PBE0-D3(BJ)": {"bonds_to_the_centre": [{"ligand": "NH2", "count": 4, "distances_Å": {"Ti–N": 1.893}, "bond_order": 1.04, "relaxed_force_constant_N_per_m": 315, "ligand's_intrinsic_charge_e": -0.36}], "angles_degrees": {"N–Ti–N": [108, 110]}, "centre's_charge_e": {"intrinsic": 1.43, "Bader": 2.2}, "dipole_moment_D": 0.01, "highest_filled_level_eV": -6.88, "orbital_gap_eV": 6.18, "zero_point_energy_kJ_per_mol": 259.7, "entropy_at_298_K_J_per_mol_K": 388, "strongest_harmonic_infrared_bands_[cm⁻¹,km/mol]": [[403, 301], [428, 103], [721, 725], [1520, 167], [3571, 146]], "atoms_Å": "Ti 0.000 0.000 0.000; N 0.411 -1.035 -1.531; H 1.162 -0.806 -2.167; H 0.001 -1.919 -1.790; N 1.625 0.562 0.793; H 1.847 1.489 1.123; H 2.440 -0.031 0.862; N -1.039 1.504 -0.494; H -1.191 1.852 -1.428; H -1.603 2.025 0.162; N -1.000 -1.033 1.232; H -0.666 -1.430 2.097; H -1.996 -1.181 1.149"}}], "notes_on_the_results": {"doubts": ["ωB97M-V's reaction energy is 30 kJ/mol below CCSD(T)'s 143 (both electronic), so the main value is unsure."], "remarks": ["The dimer is bridged by 3 NH2."]}, "run_times": ["search over shapes, conformers and spins, with the learned potential OrbMol-v2, 2 runs (13 to 26 atoms): 60 to 634 s each on 4 vCPUs (AMD EPYC).", "PBE0-D3(BJ) relaxations and vibrations, in the DFT code (26 atoms): 1,371 s on 16 vCPUs (AMD EPYC).", "single points in four functionals, with PBE0's charges and bond orders, in the DFT code (26 atoms): 179 s on 16 vCPUs (AMD EPYC).", "PBE0-D3(BJ) relaxations and vibrations, in the DFT code (13 atoms): 318 s on 4 vCPUs (AMD EPYC).", "single points in four functionals, with PBE0's charges and bond orders, in the DFT code (13 atoms): 96 s on 4 vCPUs (AMD EPYC).", "CCSD(T) in a triple-zeta basis, and MP2 in a quadruple-zeta one, in the DFT code (26 atoms): 43 s on one H200.", "CCSD(T) in a triple-zeta basis, and MP2 in a quadruple-zeta one, in the DFT code (13 atoms): 79 s on 16 vCPUs (AMD EPYC)."]}